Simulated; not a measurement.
{"formula": "Ti2VMo5", "space_group": "I4/mmm", "property": "plasma frequency and Fermi velocity", "method": {"name": "r²SCAN", "program": "The DFT code and BoltzTraP2 26.3.1", "known_error": "In our tests on 28 metals, its plasma frequencies missed the measured ones by 13% in the median and were mostly too high, most of all in the magnets Fe and FeSn, at 1.7 and 2.6 times the measured."}, "notes": ["BoltzTraP2 interpolated the bands from 405 irreducible k-points. The sums over the Fermi surface are at 300 K, without spin–orbit coupling. The plasma frequency is Drude's, unscreened. All electrons are taken to have one mean free path λ, which isn't calculated. Correlations that make electrons heavier are left out."], "structure": {"cell": {"a": 6.252, "c": 6.244}, "sites": [["Ti", "4c", 0, 0.5, 0], ["V", "2a", 0, 0, 0], ["Mo", "2b", 0, 0, 0.5], ["Mo", "8f", 0.25, 0.25, 0.25]], "relaxed_in": "r²SCAN", "starting_structure": "a calculated one from the Alexandria database"}, "values": {"plasma_frequency_eV": 7.39, "rms_fermi_velocity_1e5_m_per_s": 5.46, "resistivity_times_mean_free_path_1e-16_ohm_m2": 5.6, "lowest_plasma_frequency_eV": 7.33, "highest_plasma_frequency_eV": 7.51, "resistivity_times_mean_free_path_along_best_axis_1e-16_ohm_m2": 5.45, "resistivity_times_mean_free_path_along_worst_axis_1e-16_ohm_m2": 5.68}, "ground_state": {"method": "r²SCAN", "program": "dft", "energy_above_hull_meV_per_atom": 69, "magnetic_order": "none"}, "notes_on_the_results": {"notes": ["The plasma frequency is 7.33 eV in the ab plane and 7.51 along c, with a root mean square of 7.39. On their own k-mesh, these sums have 1.07 states per eV and atom at the Fermi level.", "The resistivity times λ is 5.68 × 10⁻¹⁶ Ω m² in the ab plane and 5.45 along c, with a harmonic mean of 5.60."]}, "run_times": {"this_property": ["r²SCAN single point with band energies, 2 runs (8 atoms, 8×8×8 k-mesh): 13 s (bands at 66 k-points) and 15 s (bands at 163 k-points) on 4 vCPUs (AMD EPYC).", "r²SCAN single point with band energies, 3 runs (8 atoms, 8×8×8 k-mesh): from 8 s to 9 s (both of those: bands at 320 k-points) on 16 vCPUs (AMD EPYC), summing to 25 s.", "BoltzTraP2, band interpolation and Boltzmann transport, 3 runs (8 atoms, 10 bands): from 15 s (163 irreducible k-points) to 21 s (66 irreducible k-points) on 4 vCPUs (AMD EPYC), summing to 55 s.", "Together these used 12 vCPU-minutes."]}}